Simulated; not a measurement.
{"formula": "HgPoI", "space_group": "C2/m", "property": "relaxed structure and formation energy", "method": {"name": "r²SCAN+rVV10", "program": "our DFT code", "known_error": "On layered crystals in our tests, it missed measured formation enthalpies by 0.08 eV per atom and volumes by 1.9% on average."}, "notes": ["A learned potential took the relaxation's first steps, and DFT finished it. No distortion of lower symmetry was looked for, except any that an order of spins or orbitals brings, so the crystal may be unstable against one.", "The values with spin–orbit coupling rest on a further run, with no atom moved. All the others leave it out. In our tests on six compounds, our DFT code and VASP differed by 0.01 eV per atom on average in the coupling's effect on the formation energy.", "The hull is built from a list of measured and predicted phases of these elements, in the same method. Most of those were relaxed by a learned potential and then loosely by DFT, which in a few left the potential's cell as it was.", "Without spin–orbit coupling, which lowers free atoms of Tl, Pb, Bi and Po, the cohesive energy is too high.", "The density takes Po's mass number as 209.", "Our list of phases has no other structure of this formula, so none was compared.", "Nearly all the compounds of Po from which the hull is built are copies of like elements' compounds, so a missing competing phase is likelier than usual.", "Polonium has no stable isotope, so this crystal is radioactive.", "Its two gaps alone don't show whether spin–orbit coupling has inverted the bands.", "Without spin–orbit coupling, the gap in r²SCAN+rVV10 of a compound of Pb, Bi or Po can be far wider than the real one, as it is in PbTe and Bi₂Te₃."], "caution": "Some of these results are doubtful; see the notes after them.", "structure": {"cell": {"a": 12.841, "b": 4.671, "c": 7.725, "beta": 96.09}, "sites": [["Hg", "4i", 0.0781, 0, 0.2828], ["Po", "4i", 0.3894, 0, 0.9199], ["I", "4i", 0.148, 0, 0.6479]], "relaxed_in": "r²SCAN+rVV10", "before_relaxation": {"source": "a guess, made by putting other elements into another crystal's structure, with its cell estimated from like compounds, by learned potentials and a fit to DFT's volumes", "space_group": "C2/m", "cell": {"a": 13.319, "b": 4.643, "c": 7.893, "beta": 99.95}, "sites": [["Hg", "4i", 0.0947, 0, 0.3007], ["Po", "4i", 0.3923, 0, 0.9113], ["I", "4i", 0.1441, 0, 0.662]]}}, "values": {"formation_energy_eV_per_atom": -0.199, "energy_above_hull_meV_per_atom": 33, "cohesive_energy_eV_per_atom": 1.75, "band_gap_eV": 0.4, "gap_is_direct": false, "least_direct_gap_eV": 0.67, "density_g_per_cm3": 7.73, "volume_Å3_per_atom": 38.4, "magnetic_order": "none", "formation_energy_with_spin_orbit_eV_per_atom": -0.174, "band_gap_with_spin_orbit_eV": 0.33, "least_direct_gap_with_spin_orbit_eV": 0.52, "dimensions_of_bonding": 2, "is_polar": false, "nearest_neighbours_Å": {"Hg–I": 2.87, "Hg–Po": 2.87}, "neighbours": {"Hg": "2 Po at 2.87 Å and 2 I at 2.87 and 3.01 Å [2 more I at 4.21 Å]", "Po": "2 Hg at 2.87 Å, 1 Po at 2.98 Å and 1 I at 3.56 Å [2 more I at 4.14 Å]", "I": "2 Hg at 2.87 and 3.01 Å (88° apart) and 1 Po at 3.56 Å"}, "lowest_mixture_of_other_formulas": [{"formula": "Hg3Po2I2", "space_group": "C2/c", "share_of_atoms": 0.467, "formation_energy_eV_per_atom": -0.236, "structure_is_by_analogy": true}, {"formula": "Hg2PoI3", "space_group": "P2_1/c", "share_of_atoms": 0.4, "formation_energy_eV_per_atom": -0.296, "structure_is_by_analogy": true}, {"formula": "Po", "space_group": "P3_221", "share_of_atoms": 0.133, "formation_energy_eV_per_atom": -0.024, "lies_below_the_elements_reference": true, "structure_is_by_analogy": true}], "energy_above_that_mixture_meV_per_atom": 33}, "notes_on_the_results": {"notes": ["With a gap as narrow as this crystal's, r²SCAN+rVV10 can put the wrong valley lowest, as it does in Ge.", "The strongest bonds, judged by their lengths, form layers, and the shortest contact between those is Po–I at 3.56 Å.", "The formation energy is relative to solid Hg, simple cubic Po and solid I₂.", "No moments survive from a start with parallel spins.", "The band gap is indirect, from the zone-boundary point k = (1, 0, −0.5) to a point near k = (0.58, 0, 0.12). The least direct gap lies at a point near k = (0.61, 0, 0.09). Here k is in the reciprocal axes of the conventional cell."]}, "run_times": {"relaxation_and_ground_state": ["The learned potential PET-MAD, first guess at the structure, which DFT may not use (6 atoms): 10 s on 4 vCPUs (Intel Xeon).", "Our DFT code, r²SCAN+rVV10 single point, 3 runs (6 atoms): from 18 s (60 k-points) to 41 s (192 k-points) on 4 vCPUs (Intel Xeon), summing to 98 s.", "Our DFT code, r²SCAN+rVV10 relaxation, 2 runs (6 atoms): 30 s (192 k-points, 7 steps) and 75 s (72 k-points, 25 steps) on 16 vCPUs (AMD EPYC).", "Our DFT code, r²SCAN+rVV10 single point with band energies (6 atoms, 108 k-points, bands at 166 k-points): 15 s on 16 vCPUs (Intel Xeon).", "Our DFT code, r²SCAN+rVV10 single point with band energies, 3 runs (6 atoms, 108 k-points): from 27 s (bands at 11 k-points) to 32 s (bands at 22 k-points) on 4 vCPUs (Intel Xeon), summing to 88 s.", "Our DFT code, r²SCAN+rVV10+SOC single point with band energies, 2 runs (6 atoms, 60 k-points): 18 s (bands at 11 k-points) and 2.4 min (with a search for the band edges over many further k-points) on 16 vCPUs (AMD EPYC).", "Together these used 88 vCPU-minutes."]}}